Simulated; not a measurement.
{"material": "amorphous Si₅Se₉₅", "nominal_atomic_percent": {"Se": 95.0, "Si": 5.0}, "how_its_cells_were_made": "A learned potential (a NEP) cooled 6 melts of about 100 atoms (starting temperature 1200 K) at 0.7 K/ps, under 0.3 GPa, and another, PET-MAD, annealed them. VASP, in r²SCAN+rVV10 without spin, then relaxed each glass's atoms and volume at 0 K. The melts were cooled under a load, which was chosen to bring six trial glasses near their measured densities. So fast a quench leaves more disorder than a real glass has, and the composition may really crystallise or unmix.", "cell": "Number 3 of 6. One cell's values scatter about the glass's.", "atoms_in_the_cell": {"Se": 95, "Si": 5}, "structure": {"method": "A learned potential's quench, last relaxed in r²SCAN+rVV10 by our DFT code.", "cubic_cell_side_angstrom": 14.613, "positions_angstrom": {"Se": [[9.89, 9.03, 13.52], [13.54, 11.05, 4.25], [8.27, 5.88, 0.38], [8.51, 12.93, 13.29], [12.89, 6.38, 2.88], [5.84, 9.86, 6.13], [5.48, 4.33, 13.17], [3.37, 13.19, 0.55], [12.54, 5.05, 10.92], [0.66, 13.61, 12.17], [4.01, 10.53, 7.46], [2.86, 0.23, 2.14], [1.32, 11.16, 4.08], [4.75, 9.55, 0.28], [10.48, 13.46, 3.87], [3.66, 6.72, 2.39], [3.8, 5.38, 7.7], [0.46, 6.63, 0.38], [1.91, 0.93, 7.58], [5.62, 8.32, 10.14], [10.65, 9.78, 7.87], [7.28, 9.36, 8.88], [7.52, 11.56, 9.84], [10.63, 8.83, 1.11], [0.33, 0.57, 5.99], [5.79, 3.64, 2.41], [10.71, 8.98, 4.32], [2.6, 6.59, 14.12], [9.38, 5.57, 2.53], [2.7, 14.47, 11.17], [10.54, 13.74, 12.48], [6.16, 12.1, 3.04], [12.11, 10.47, 11.43], [8.4, 8.79, 4.3], [0.59, 6.68, 2.81], [8.69, 2.35, 13.19], [4.15, 7.05, 4.7], [7.21, 4.3, 8.51], [1.43, 11.94, 0.45], [9.66, 1.86, 6.71], [1.7, 10.15, 2.03], [11.17, 3.99, 0.31], [13.64, 0.17, 2.78], [2.29, 8.89, 7.23], [2.8, 8.96, 13.75], [12.88, 11.54, 2.09], [3.05, 3.39, 9.98], [11.46, 11.88, 7.25], [6.29, 10.04, 13.2], [5.62, 1.01, 14.38], [6.75, 7.99, 12.17], [5.1, 13.71, 8.02], [13.68, 1.52, 13.76], [8.69, 13.4, 1.01], [11.95, 2.81, 10.77], [6.15, 1.65, 10.55], [1.26, 4.88, 10.31], [12.91, 9.41, 1.08], [8.34, 11.38, 2.14], [7.3, 0.19, 4.38], [8.47, 1.01, 10.24], [5.13, 10.19, 3.84], [1.39, 8.54, 9.38], [12.66, 4.11, 3.54], [3.52, 13.91, 4.24], [12.82, 0.35, 7.27], [7.86, 6.45, 3.99], [13.7, 11.24, 9.83], [9.07, 4.24, 11.8], [8.46, 6.16, 7.56], [9.68, 12.78, 5.93], [0.66, 6.41, 6.2], [14.31, 4.37, 6.95], [9.6, 6.86, 9.45], [2.33, 6.95, 10.82], [14.16, 2.05, 10.23], [0.96, 11.48, 11.2], [11.87, 0.82, 4.16], [8.67, 0.2, 8.09], [11.07, 7.21, 12.58], [12.18, 12.14, 13.06], [2.86, 13.26, 7.53], [2.67, 3.46, 0.8], [5.63, 3.95, 6.91], [11.82, 6.09, 8.95], [13.45, 3.81, 14.39], [13.58, 14.54, 9.41], [12.26, 4.39, 5.82], [11.56, 8.2, 6.37], [3.1, 2.01, 11.93], [12.47, 0.3, 0.69], [8.08, 2.33, 4.99], [5.49, 12.6, 10.16], [2.61, 3.64, 4.51], [5.06, 0.77, 5.14]], "Si": [[6.47, 2.32, 12.7], [3.66, 4.42, 2.63], [2.74, 5.58, 5.7], [4.9, 3.08, 0.39], [9.98, 5.42, 13.55]]}}, "density": {"method": "The volume that VASP's r²SCAN+rVV10 gave after the learned potential's quench.", "known_error": "It was about 4% under the measured density in 32 chalcogenide glasses and films.", "g_per_cm3": 4.07}, "thermal_conductivity": {"method": "Calculated by the harmonic theory of Allen and Feldman, in r²SCAN+rVV10 without spin, by our plane-wave PAW DFT code. That relaxed the cell's atoms again at its volume, to 0.003 eV/Å, and found its force constants by perturbation theory, at 300 eV and Γ. They were interpolated to 4×4×4 wavevectors, with the long-ranged forces of the Born charges. A mode's diffusivity sums its couplings to the others by the heat flux, and we gave that sum's delta function a Gaussian's standard deviation of 0.35 meV, which is four spacings of the lower half of the modes. The modes have Bose–Einstein statistics, and the structure is frozen at every temperature. Anharmonicity, the long free paths of sound waves, any electrons' heat and a film's interfaces are left out.", "known_error": "It usually reads low, and it failed its check on changes. For about 35 chalcogenide glasses and films at room temperature, it gave a median of about 0.75 of the measured value, and 0.6 to 1.15 for eight in ten. Most bulk selenides read about 0.7, as did Ge₂Sb₂Te₅, the best-measured film, while one laboratory's films and two Te-rich glasses mostly read high. It followed the changes among bulk Ge–Ga–Se glasses, but among like tellurides it did worse than assuming none. Other temperatures are unchecked, and many such glasses soften or crystallise below 600 K.", "at_300_k_w_per_m_k": 0.135, "along_x_y_and_z_at_300_k_w_per_m_k": [0.122, 0.137, 0.145], "by_temperature_w_per_m_k": {"100 K": 0.126, "150 K": 0.131, "200 K": 0.133, "250 K": 0.134, "300 K": 0.135, "400 K": 0.135, "500 K": 0.136, "600 K": 0.136}}, "dielectric_response": {"method": "Perturbation theory in r²SCAN+rVV10 by our DFT code, on one shifted k-point, with the ions' part from the harmonic modes at Γ. One soft mode can dominate that part in a cell.", "known_error": "These weren't checked against measurements, and defect levels in a quenched cell's gap can inflate them. In 99 chalcogenide cells the electronic constant was a median 6% above that of a method in VASP, and the static one 9%.", "electronic_dielectric_constant": 6.97, "static_dielectric_constant": 8.31, "mean_born_charges_e": {"Se": -0.13, "Si": 2.39}}, "run_times": ["r²SCAN+rVV10 relaxation, perturbation theory with a field and Allen–Feldman sums in our DFT code (100 atoms): 1,158 s on 16 vCPUs (AMD EPYC)."]}